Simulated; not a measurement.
{"what": "the O 1s XPS line, atom by atom", "series": ["the O 1s line in this stack, by the atom's bonds and depth, with typical atoms of the commonest and the most unlike bondings", "the core lines of HfO₂/SiO₂ on Si(001) and of stacks of the same bonding, by the channel's share of Ge", "the O 1s line of a film, from that of the amorphous SiO₂ beside it, by the film", "the O 1s line of O in each bonding at an interface, from that of the amorphous SiO₂ there, by the stack"], "stack": "HfO₂/SiO₂ on Si₀.₇₅Ge₀.₂₅(001)", "model": "The clean cell has 289 atoms and is 10.9 × 10.9 Å in the plane. It repeats 16 Å of Si₀.₇₅Ge₀.₂₅, 6 Å of amorphous SiO₂, 10 Å of amorphous HfO₂ and 6 Å of amorphous SiO₂, with no vacuum. The cell is a periodic stack of 16 Å of Si₀.₇₅Ge₀.₂₅(001), at Si's r²SCAN lattice in the plane, and 10 Å of amorphous HfO₂, of about 9.5 g/cm³, with 6 Å of amorphous SiO₂ between them on each side. The alloy is ordered, and its outermost plane on each face is all Si. The channel's two faces have 24 Si–O and 4 Si–H bonds, and 2 Si–Si between their own atoms. The film has just enough oxygen to close every shell. The learned potentials NEP89 and PET-MAD melted the film and cooled it over about 160 ps, with restraints that kept the faces' chosen bonds, the layers and a small dipole, and kept it from crystallising. It was chosen from several such quenches for a clean gap and a weak field in the channel, in r²SCAN, as HfO₂/SiO₂ on Si(001), whose elements were then changed. r²SCAN made and undid 12 defects in it, to let it settle, and relaxed its atoms and its period. A real interface has many local structures, and this is only one model.", "method": "XPS binding energies by ΔSCF in VASP 6.6.1, with plane waves to 420 eV and PAW potentials, in the screened hybrid HSE06, the meta-GGA r²SCAN and the GGA PBEsol, each self-consistent. A binding energy is the total energy with one core electron taken from one atom, less the ground state's, with the atoms held. The valence electrons relax about the hole. The hole is spherical and has no spin, and the other core electrons are frozen, so there are no multiplets, spin–orbit splittings, satellites or widths. The structures were relaxed beforehand in our DFT code's HSE06. The runs have the one k-point (¼, ¼, ¼). The electron leaves the cell, and the hole's periodic images are removed by this study's own solution of Komsa and Pasquarello's model, with the layers' calculated optical permittivities. That leaves a lone hole at its nearest interface, with the thick layer on each side going on for ever, and with any layer of under 8.5 Å between them as it is. No layer has free carriers. The PAW files are Ge_d_GW, H, Hf_sv_GW, O and Si_GW. VASP's warning from BRMIX comes once, as a charged cell's run starts from neutral atoms' densities, and is harmless there. Where mixing didn't settle, a run went on by direct minimisation, and any error from FEXCP is that first try's.", "known_errors": "Against measurements, this study's HSE06 values (r²SCAN's at metals) were off on average by 0.32 eV (28.4%) in 55 shifts of atoms at interfaces or defects (with the right sign in 50 of the 51 of 0.3 eV or more), 0.33 eV (12.1%) in 16 shifts between layers (with the right sign in 16 of the 16 of 0.3 eV or more) and 0.42 eV (42% of a typical shift of 1 eV) in 38 lines counted from another element's or from a metal's Fermi level. Our marks are 25% with nine right signs in ten for each of the first two groups, and 0.5 eV for the third. By those, the first misses. Without GeO₂'s values, whose miss led us to change Ge's PAW file, the first group was 0.29 eV (26.6%) off, and the first misses. 49 more measured values have no calculated one. A measured peak's assignment to a bonding is itself often inferred, and some were measured on another shell, as Ga's and Ge's 3d. Of the shifts in the first two groups, O's 12 were 0.50 eV (32.1%) off. As a test of the frozen core, HSE06's shifts between gas molecules were set against all-electron ΔSCF in PySCF: O 1s was, on average over 15 shifts, 0.02 eV (1%) off. In r²SCAN, a cell of twice the area moved six shifts in three clean stacks by up to 0.04 eV (4% of a shift of 1 eV), and a 4 × 4 mesh of k-points by up to 0.01. A shift between two layers includes this model's interface dipole. Its error can only be judged from the band offsets, which have the functional's own error too. In our DFT code's HSE06 its barrier for holes from amorphous HfO₂ into amorphous SiO₂, as a mean over its interfaces, is 0.54 eV (53%) under the median of 2 laboratories' measurements.", "notes": ["A hole and its periodic images can pull an empty level under the filled ones, and the lowest state then has electrons in that level, which sudden photoemission need not put there. Where that happened or was likely, or the run didn't settle, the value is instead that of the state which direct minimisation reaches from the ground state's orbitals, with no empty bands, of which VASP warns. That is so in r²SCAN and PBEsol for O212, O247, O142, O201, O158, O200 and O184, and in PBEsol for O264."], "conventions": "A shift is positive where the binding energy is higher, and counts from a layer's mean line in the clean stack: O 1s from that of the amorphous SiO₂ between interfaces 1 and 2. A mean line is that of the layer's regular inner atoms, with their mean initial state and the mean screening of up to three of them. A shift's initial-state part is that of the core's Kohn–Sham level in the ground state, and its final-state part is the rest, which comes from how the hole is screened. Each binding energy is calculated as a difference from the same line in a gas, and put on an absolute scale by the measured O 1s at 539.9 eV in H₂O (as given in Huang, J. Chem. Theory Comput., 20, 7990, 2024). A shift uses no measured value. The valence edge of Si₀.₇₅Ge₀.₂₅ is its bulk's, at the layer's middle in the clean stack, in each functional's own bands, and a crystal's includes spin–orbit coupling. Its distance from this cell's last filled level is our DFT code's, with r²SCAN's for PBEsol. A measurement from the Fermi level is higher by that level's height over the edge. An IAO charge is an atom's charge in our DFT code's intrinsic atomic orbitals, in HSE06, without the hole. Atoms keep their numbers in the clean stack. A depth counts from the plane that divides two layers, which an interface's own atoms can lie on either side of. Interface 1 is the upper (001) face of Si₀.₇₅Ge₀.₂₅ under SiO₂. Interface 2 is the first interface of SiO₂ with HfO₂. Interface 3 is the second interface of SiO₂ with HfO₂. Interface 4 is the lower (001) face of Si₀.₇₅Ge₀.₂₅ under SiO₂.", "mean_lines": [{"line": "O 1s", "layer": "amorphous SiO₂ between interfaces 1 and 2", "inner_atoms": 14, "of_which_a_hole_counts_in_the_mean": 3, "shift_eV": "the zero", "O 1s binding energy from the valence edge of Si₀.₇₅Ge₀.₂₅, eV": {"HSE06": 532.23, "r²SCAN": 532.53, "PBEsol": 532.67}, "standard_deviation_of_their_initial_state_shifts_in_PBEsol_eV": 0.16, "slope_of_the_layer's_initial_state_shifts_along_z_in_PBEsol_eV_per_nm": -0.34, "part of the line that is screening by the other layers, in the continuum model, eV": -0.55}, {"line": "O 1s", "layer": "amorphous HfO₂", "inner_atoms": 27, "of_which_a_hole_counts_in_the_mean": 3, "shift_eV": {"HSE06": -1.34, "r²SCAN": -1.39, "PBEsol": -1.31}, "O 1s binding energy from the valence edge of Si₀.₇₅Ge₀.₂₅, eV": {"HSE06": 530.89, "r²SCAN": 531.14, "PBEsol": 531.36}, "standard_deviation_of_their_initial_state_shifts_in_PBEsol_eV": 0.23, "slope_of_the_layer's_initial_state_shifts_along_z_in_PBEsol_eV_per_nm": 0.02, "part of the line that is screening by the other layers, in the continuum model, eV": 0.01}, {"line": "O 1s", "layer": "amorphous SiO₂ between interfaces 3 and 4", "inner_atoms": 16, "of_which_a_hole_counts_in_the_mean": 3, "shift_eV": {"HSE06": 0.05, "r²SCAN": 0.04, "PBEsol": 0.03}, "O 1s binding energy from the valence edge of Si₀.₇₅Ge₀.₂₅, eV": {"HSE06": 532.28, "r²SCAN": 532.57, "PBEsol": 532.7}, "standard_deviation_of_their_initial_state_shifts_in_PBEsol_eV": 0.33, "slope_of_the_layer's_initial_state_shifts_along_z_in_PBEsol_eV_per_nm": -0.11, "part of the line that is screening by the other layers, in the continuum model, eV": -0.55}], "atoms_with_a_hole": [{"atom": "O272", "place": "2.4 Å into the amorphous SiO₂ from interface 1", "bonds_angstrom": {"Si119": 1.638, "Si217": 1.643}, "bond_angles_degrees": [164], "iao_charge": -0.91, "O 1s shift, eV": {"HSE06": 0.11, "r²SCAN": 0.12, "PBEsol": 0.12}, "parts_of_PBEsol's_shift_eV": {"initial_state": 0.21, "final_state": -0.09}}, {"atom": "O205", "place": "2.5 Å into the amorphous SiO₂ from interface 1", "bonds_angstrom": {"Si175": 1.616, "Si275": 1.617}, "bond_angles_degrees": [147], "iao_charge": -0.92, "O 1s shift, eV": {"HSE06": 0.0, "r²SCAN": 0.0, "PBEsol": 0.01}, "parts_of_PBEsol's_shift_eV": {"initial_state": -0.03, "final_state": 0.04}}, {"atom": "O236", "place": "2.9 Å into the amorphous SiO₂ from interface 1", "bonds_angstrom": {"Si160": 1.631, "Si119": 1.634}, "bond_angles_degrees": [134], "iao_charge": -0.92, "O 1s shift, eV": {"HSE06": 0.02, "r²SCAN": 0.01, "PBEsol": 0.02}, "parts_of_PBEsol's_shift_eV": {"initial_state": -0.04, "final_state": 0.06}}, {"atom": "O201", "place": "2.0 Å into the amorphous SiO₂ from interface 2", "bonds_angstrom": {"Si138": 1.635, "Hf140": 1.958}, "bond_angles_degrees": [128], "iao_charge": -0.84, "O 1s shift, eV": {"HSE06": -0.65, "r²SCAN": -0.7, "PBEsol": -0.65}, "parts_of_PBEsol's_shift_eV": {"initial_state": -0.14, "final_state": -0.51}}, {"atom": "O264", "place": "0.1 Å into the amorphous HfO₂ from interface 2", "bonds_angstrom": {"Si135": 1.563, "Hf216": 2.008}, "bond_angles_degrees": [126], "iao_charge": -0.86, "O 1s shift, eV": {"HSE06": -1.58, "r²SCAN": -1.61, "PBEsol": -1.53}, "parts_of_PBEsol's_shift_eV": {"initial_state": -1.09, "final_state": -0.44}}, {"atom": "O158", "place": "1.9 Å into the amorphous HfO₂ from interface 2", "bonds_angstrom": {"Hf245": 2.109, "Hf144": 2.136, "Hf230": 2.268, "Hf260": 2.321}, "iao_charge": -0.81, "O 1s shift, eV": {"HSE06": -1.15, "r²SCAN": -1.22, "PBEsol": -1.15}, "parts_of_PBEsol's_shift_eV": {"initial_state": 0.06, "final_state": -1.21}}, {"atom": "O200", "place": "2.0 Å into the amorphous HfO₂ from interface 2", "bonds_angstrom": {"Si135": 1.705, "Hf208": 2.266, "Hf176": 2.301, "Hf255": 2.332}, "iao_charge": -0.85, "O 1s shift, eV": {"HSE06": -0.23, "r²SCAN": -0.29, "PBEsol": -0.27}, "parts_of_PBEsol's_shift_eV": {"initial_state": 0.6, "final_state": -0.87}}, {"atom": "O142", "place": "4.3 Å into the amorphous HfO₂ from interface 2", "bonds_angstrom": {"Hf168": 2.078, "Hf123": 2.12, "Hf255": 2.159}, "bond_angles_degrees": [107, 108, 144], "iao_charge": -0.79, "O 1s shift, eV": {"HSE06": -1.64, "r²SCAN": -1.67, "PBEsol": -1.58}, "parts_of_PBEsol's_shift_eV": {"initial_state": -0.24, "final_state": -1.34}}, {"atom": "O212", "place": "4.9 Å into the amorphous HfO₂ from interface 2", "bonds_angstrom": {"Hf268": 2.1, "Hf176": 2.181, "Hf283": 2.202, "Hf287": 2.236}, "iao_charge": -0.78, "O 1s shift, eV": {"HSE06": -1.04, "r²SCAN": -1.12, "PBEsol": -1.04}, "parts_of_PBEsol's_shift_eV": {"initial_state": 0.2, "final_state": -1.24}}, {"atom": "O247", "place": "3.6 Å into the amorphous HfO₂ from interface 3", "bonds_angstrom": {"Hf150": 1.968, "Hf168": 2.071, "Hf123": 2.273}, "bond_angles_degrees": [93, 103, 131], "iao_charge": -0.74, "O 1s shift, eV": {"HSE06": -1.33, "r²SCAN": -1.37, "PBEsol": -1.28}, "parts_of_PBEsol's_shift_eV": {"initial_state": 0.02, "final_state": -1.3}}, {"atom": "O235", "place": "0.1 Å into the amorphous HfO₂ from interface 3", "bonds_angstrom": {"Si181": 1.602, "Hf278": 2.093, "Hf202": 2.229}, "bond_angles_degrees": [94, 125, 140], "iao_charge": -0.86, "O 1s shift, eV": {"HSE06": -0.46, "r²SCAN": -0.52, "PBEsol": -0.5}, "parts_of_PBEsol's_shift_eV": {"initial_state": 0.01, "final_state": -0.51}}, {"atom": "O280", "place": "0.1 Å into the amorphous HfO₂ from interface 3", "bonds_angstrom": {"Si198": 1.591, "Hf250": 2.008}, "bond_angles_degrees": [160], "iao_charge": -0.87, "O 1s shift, eV": {"HSE06": -0.96, "r²SCAN": -0.98, "PBEsol": -0.96}, "parts_of_PBEsol's_shift_eV": {"initial_state": -0.41, "final_state": -0.55}}, {"atom": "O184", "place": "0.1 Å into the amorphous SiO₂ from interface 3", "bonds_angstrom": {"Hf266": 1.947, "Hf278": 2.039, "Hf170": 2.227}, "bond_angles_degrees": [107, 111, 136], "iao_charge": -0.72, "O 1s shift, eV": {"HSE06": -1.05, "r²SCAN": -1.11, "PBEsol": -1.02}, "parts_of_PBEsol's_shift_eV": {"initial_state": 0.03, "final_state": -1.05}}, {"atom": "O147", "place": "0.1 Å into the amorphous SiO₂ from interface 3", "bonds_angstrom": {"Si211": 1.612, "Hf206": 2.011}, "bond_angles_degrees": [141], "iao_charge": -0.88, "O 1s shift, eV": {"HSE06": -1.34, "r²SCAN": -1.34, "PBEsol": -1.31}, "parts_of_PBEsol's_shift_eV": {"initial_state": -0.68, "final_state": -0.63}}, {"atom": "O186", "place": "0.4 Å into the amorphous SiO₂ from interface 3", "bonds_angstrom": {"Si222": 1.608, "Hf170": 2.109, "Hf278": 2.257}, "bond_angles_degrees": [98, 107, 134], "iao_charge": -0.85, "O 1s shift, eV": {"HSE06": -0.32, "r²SCAN": -0.38, "PBEsol": -0.34}, "parts_of_PBEsol's_shift_eV": {"initial_state": 0.25, "final_state": -0.59}}, {"atom": "O192", "place": "0.6 Å into the amorphous SiO₂ from interface 3", "bonds_angstrom": {"Si166": 1.669, "Si198": 1.688, "Hf266": 2.487}, "bond_angles_degrees": [93, 129, 133], "iao_charge": -0.91, "O 1s shift, eV": {"HSE06": 0.57, "r²SCAN": 0.52, "PBEsol": 0.5}, "parts_of_PBEsol's_shift_eV": {"initial_state": 0.73, "final_state": -0.23}}, {"atom": "O199", "place": "2.4 Å into the amorphous SiO₂ from interface 3", "bonds_angstrom": {"Si185": 1.613, "Si211": 1.639}, "bond_angles_degrees": [124], "iao_charge": -0.92, "O 1s shift, eV": {"HSE06": -0.21, "r²SCAN": -0.23, "PBEsol": -0.23}, "parts_of_PBEsol's_shift_eV": {"initial_state": -0.26, "final_state": 0.03}}, {"atom": "O213", "place": "2.6 Å into the amorphous SiO₂ from interface 4", "bonds_angstrom": {"Si131": 1.61, "Si257": 1.633}, "bond_angles_degrees": [147], "iao_charge": -0.92, "O 1s shift, eV": {"HSE06": 0.02, "r²SCAN": 0.01, "PBEsol": 0.0}, "parts_of_PBEsol's_shift_eV": {"initial_state": 0.05, "final_state": -0.05}}, {"atom": "O194", "place": "2.5 Å into the amorphous SiO₂ from interface 4", "bonds_angstrom": {"Si243": 1.639, "Si228": 1.645}, "bond_angles_degrees": [167], "iao_charge": -0.91, "O 1s shift, eV": {"HSE06": 0.22, "r²SCAN": 0.22, "PBEsol": 0.19}, "parts_of_PBEsol's_shift_eV": {"initial_state": 0.34, "final_state": -0.15}}], "agreement_of_the_functionals_on_those_shifts": {"margin": 0.1, "all methods": {"on_each_atom's_sign": {"agree": 16, "disagree": 0, "too_close_to_tell": 3}, "on_each_pair's_order": {"agree": 156, "disagree": 0, "too_close_to_tell": 15}}, "r²SCAN against HSE06": {"on_each_atom's_sign": {"agree": 16, "disagree": 0, "too_close_to_tell": 3}, "on_each_pair's_order": {"agree": 156, "disagree": 0, "too_close_to_tell": 15}, "mean_difference": -0.0337, "mean_absolute_difference_as_percent_of_the_mean_size": 5.1, "mean_absolute_difference_in_changes_between_atoms_as_percent_of_their_mean_size": 4.1}, "PBEsol against HSE06": {"on_each_atom's_sign": {"agree": 16, "disagree": 0, "too_close_to_tell": 3}, "on_each_pair's_order": {"agree": 157, "disagree": 0, "too_close_to_tell": 14}, "mean_difference": 0.0, "mean_absolute_difference_as_percent_of_the_mean_size": 3.7, "mean_absolute_difference_in_changes_between_atoms_as_percent_of_their_mean_size": 5.0}}, "PBEsol's initial-state shifts of all the O atoms, with no hole": [{"layer": "amorphous SiO₂ between interfaces 1 and 2", "bonded_to": "two Hf and one Si", "atoms": 3, "mean_eV": 0.11, "range_eV": [-0.08, 0.38]}, {"layer": "amorphous SiO₂ between interfaces 1 and 2", "bonded_to": "one Hf and one Si", "atoms": 6, "mean_eV": -0.51, "range_eV": [-0.94, -0.14]}, {"layer": "amorphous SiO₂ between interfaces 1 and 2", "bonded_to": "two Si", "atoms": 24, "mean_eV": -0.01, "range_eV": [-0.24, 0.4]}, {"layer": "amorphous HfO₂", "bonded_to": "three Hf", "atoms": 42, "mean_eV": -0.08, "range_eV": [-0.51, 0.45]}, {"layer": "amorphous HfO₂", "bonded_to": "four Hf", "atoms": 7, "mean_eV": 0.12, "range_eV": [-0.25, 0.58]}, {"layer": "amorphous HfO₂", "bonded_to": "three Hf and one Si", "atoms": 2, "mean_eV": 0.6, "range_eV": [0.6, 0.6]}, {"layer": "amorphous HfO₂", "bonded_to": "two Hf and one Si", "atoms": 9, "mean_eV": 0.2, "range_eV": [-0.24, 0.43]}, {"layer": "amorphous HfO₂", "bonded_to": "one Hf and one Si", "atoms": 3, "mean_eV": -0.54, "range_eV": [-1.09, -0.11]}, {"layer": "amorphous SiO₂ between interfaces 3 and 4", "bonded_to": "three Hf", "atoms": 1, "mean_eV": 0.03}, {"layer": "amorphous SiO₂ between interfaces 3 and 4", "bonded_to": "two Hf and one Si", "atoms": 3, "mean_eV": 0.27, "range_eV": [0.11, 0.45]}, {"layer": "amorphous SiO₂ between interfaces 3 and 4", "bonded_to": "one Hf and one Si", "atoms": 6, "mean_eV": -0.7, "range_eV": [-0.81, -0.53]}, {"layer": "amorphous SiO₂ between interfaces 3 and 4", "bonded_to": "two Si and one Hf", "atoms": 2, "mean_eV": 0.84, "range_eV": [0.73, 0.94]}, {"layer": "amorphous SiO₂ between interfaces 3 and 4", "bonded_to": "two Si", "atoms": 22, "mean_eV": 0.06, "range_eV": [-0.59, 0.72]}], "median minutes for one hole on 32 CPUs, with each functional starting from the last one's orbitals": {"PBEsol": 10.2, "r²SCAN": 11.9, "HSE06": 83.7}, "run_times": ["single points of the ground state in VASP, in PBEsol, then r²SCAN, then HSE06 (289 atoms): 5,301 s on 32 vCPUs (AMD EPYC).", "single points with a core hole in VASP, in PBEsol, then r²SCAN, then HSE06, 19 runs (289 atoms): 3,864 to 11,969 s each on 32 vCPUs (AMD EPYC, Intel Xeon).", "single points with a core hole and no empty bands in VASP, from PBEsol's ground state, in PBEsol, then r²SCAN, 7 runs (289 atoms): 1,247 to 3,064 s each on 32 vCPUs (AMD EPYC, Intel Xeon).", "single points with a core hole and no empty bands in VASP, from PBEsol's ground state, in PBEsol (289 atoms): 721 s on 32 vCPUs (Intel Xeon)."]}